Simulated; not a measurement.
{"formula": "EuMn(CO3)2", "space_group": "R-3", "property": "Mössbauer parameters", "of": {"nucleus": "151Eu"}, "method": {"name": "r²SCAN", "program": "dft", "known_error": "In our tests its isomer shifts missed 26 measured ones by 1.3 mm/s on average, of a range of 14."}, "notes": ["The parameters are for atoms at rest. Velocities are for the γ ray of 21.54 keV. They are calculated without the U, on the structure and in the magnetic order that r²SCAN+U gave. The coupling is eQVzz, for the ground level's tabulated quadrupole moment Q of +903 mb (Stone, IAEA, INDC(NDS)-0833, 2021).", "The isomer shift is against EuF₃, from the density at the nucleus by a straight line that is fitted to the measured shifts of 26 sites. It spreads the shifts of Eu(II) about half as widely again as they are measured. For Eu(III) it has held only in oxides and a fluoride. Beside Cl and Br, r²SCAN left that ion partly divalent, and its shift 4 mm/s too low. We haven't compared this nucleus's calculated couplings with measured ones.", "Spin–orbit coupling is left out, which can move the gradients at and beside Eu. In our tests it moved some heavy elements' by next to nothing, and Bi's in Bi₂Se₃ by over half.", "The gradients are those of the magnetic state, whose order, uneven filling of the orbitals or slight distortion can give a site a gradient or an asymmetry that the structure's symmetry forbids.", "The line was fitted to shifts from −13.6 to +0.8 mm/s, so one outside that range may be further off.", "The remaining notes are on the crystal's structure and ground state.", "r²SCAN can make the volume of a compound of divalent Eu 5% too small.", "r²SCAN puts europium's filled 4f states too high, so the real gap may be much wider than r²SCAN's.", "r²SCAN+U can choose the wrong magnetic order, or give one to a crystal that really has none."], "caution": "The crystal's structure or ground state is in some doubt; see the notes after the results.", "structure": {"cell": {"a": 4.988, "c": 16.859}, "sites": [["Eu", "3a", 0, 0, 0], ["Mn", "3b", 0, 0, 0.5], ["C", "6c", 0, 0, 0.2424], ["O", "18f", 0.044, 0.2772, 0.2437]], "relaxed_in": "r²SCAN+U (U = 1.7 eV on Mn)", "starting_structure": "a calculated one from the Open Quantum Materials Database"}, "values": {"sites": {"Eu": {"isomer_shift_mm_per_s": -14.2, "quadrupole_coupling_mm_per_s": -8.43, "Vzz_1e21_V_per_m2": -6.71, "asymmetry": 0, "Vzz_axis": "along c"}}}, "ground_state": {"method": "r²SCAN+U", "program": "dft", "energy_above_hull_meV_per_atom": 22, "magnetic_order": "ferrimagnetic", "kind_of_order_is_decided_in_this_method": false}, "notes_on_the_results": {"notes": ["No hyperfine field is given, since in our tests at Eu and Gd its contact part was 3 to 8 times the whole measured field.", "The remaining notes are on the crystal's structure and ground state.", "The magnetic order is undecided, since the lowest states are too close to rank with confidence."]}, "run_times": {"this_property": ["r²SCAN single point, 2 runs (10 atoms, spin-polarised): 9 s (81 k-points) and 19 s (320 k-points) on 4 vCPUs (Intel Xeon).", "r²SCAN single point with electric field gradients (10 atoms, 320 k-points, spin-polarised): 53 s on 4 vCPUs (Intel Xeon).", "Together these used 5.4 vCPU-minutes."]}}